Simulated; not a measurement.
{"series": "Reduction of M(IV) with 5 × chloride, at a net charge of −1, to M(III), with no proton", "what_changes": "the element M", "about": "These values are gathered from the members' own records, and the series may have further members that aren't given here. A pair of members is compared in the methods that have both. The methods disagree on it if two put it in opposite orders, each by more than any stated margin, and it's otherwise too close to tell if one is within that margin. Signs are counted likewise. A percentage is null where the mean size is within the margin. Agreement between methods doesn't show that they're right.", "quantities": [{"quantity": "standard potential against the hydrogen electrode, in V, with 12 outer waters", "methods_and_checks": ["Single points in def2-TZVPD and SMD water, with any CCSD(T) in a local approximation (DLPNO) and near its basis limit, on B3LYP-D4's structures and vibrations of the lowest forms that a learned potential proposed, at 25 °C. Any CCSD(T) has ωB97M-V's outer waters. All methods share their arrangements, which scatter by about 6 kJ/mol a solute, so small differences between members may be chance. Against 76 potentials that were measured, or follow from measured constants, ωB97M-V's values with 12 outer waters were 0.20 V off on average (34% of their mean size), with a mean error of +0.12. The other methods' average misses were: PBE0-D3(BJ) 0.19, r²SCAN-D4 0.31, CCSD(T) 0.08 (on 12). Between like-charged cases that differ only in the ion or the ligand, the 104 changes were off by 35% of their measured mean size, and 96% of the 83 of 0.2 V or more had the right sign. Within one oxidation state, the 46 changes were off by 14% of their measured mean size, and 100% of the 35 of 0.2 V or more had the right sign. The check of ωB97M-V, whose marks were 0.3 V, 50% and 85%, was passed."], "members": [{"member": "Ti", "note": "[TiCl₅(H₂O)]⁻ + e⁻ ⇌ [TiCl₅(H₂O)]²⁻.", "ωB97M-V": 0.63, "PBE0-D3(BJ)": 0.41, "r²SCAN-D4": -0.13}, {"member": "Ir", "note": "[IrCl₅(H₂O)]⁻ + e⁻ ⇌ [IrCl₅(H₂O)]²⁻.", "ωB97M-V": 1.4, "PBE0-D3(BJ)": 1.12, "r²SCAN-D4": 0.8}], "agreement": {"margin": 0.05, "all methods": {"on_each_member's_sign": {"agree": 1, "disagree": 1}, "on_each_pair's_order": {"agree": 1, "disagree": 0}}, "PBE0-D3(BJ) against ωB97M-V": {"on_each_member's_sign": {"agree": 2, "disagree": 0}, "on_each_pair's_order": {"agree": 1, "disagree": 0}, "mean_difference": -0.25, "mean_absolute_difference_as_percent_of_the_mean_size": 24.6, "mean_absolute_difference_in_changes_between_members_as_percent_of_their_mean_size": 7.8}, "r²SCAN-D4 against ωB97M-V": {"on_each_member's_sign": {"agree": 1, "disagree": 1}, "on_each_pair's_order": {"agree": 1, "disagree": 0}, "mean_difference": -0.68, "mean_absolute_difference_as_percent_of_the_mean_size": 67.0, "mean_absolute_difference_in_changes_between_members_as_percent_of_their_mean_size": 20.8}}}, {"quantity": "standard potential against the hydrogen electrode, in V, with no outer waters", "methods_and_checks": ["Single points in def2-TZVPD and SMD water, with any CCSD(T) in a local approximation (DLPNO) and near its basis limit, on B3LYP-D4's structures and vibrations of the lowest forms that a learned potential proposed, at 25 °C. Each species' form was chosen by ωB97M-V, allowing for outer waters, and so needn't be its lowest without them, or in another method. Against 76 potentials that were measured, or follow from measured constants, ωB97M-V's values with no outer waters were 0.47 V off on average (83% of their mean size), with a mean error of +0.43. The other methods' average misses were: PBE0-D3(BJ) 0.36, r²SCAN-D4 0.27, LC-ωPBE-D3(BJ) 0.44, CCSD(T) 0.29 (on 12). Between like-charged cases that differ only in the ion or the ligand, the 104 changes were off by 29% of their measured mean size, and 99% of the 83 of 0.2 V or more had the right sign. Within one oxidation state, the 46 changes were off by 18% of their measured mean size, and 100% of the 35 of 0.2 V or more had the right sign. The check of ωB97M-V, whose marks were 0.3 V, 50% and 85%, was missed."], "members": [{"member": "Ti", "note": "[TiCl₅(H₂O)]⁻ + e⁻ ⇌ [TiCl₅(H₂O)]²⁻.", "ωB97M-V": 0.46, "PBE0-D3(BJ)": -0.04, "r²SCAN-D4": -0.5, "LC-ωPBE-D3(BJ)": 0.42}, {"member": "Ir", "note": "[IrCl₅(H₂O)]⁻ + e⁻ ⇌ [IrCl₅(H₂O)]²⁻.", "ωB97M-V": 1.29, "PBE0-D3(BJ)": 0.79, "r²SCAN-D4": 0.54, "LC-ωPBE-D3(BJ)": 1.01}], "agreement": {"margin": 0.05, "all methods": {"on_each_member's_sign": {"agree": 1, "disagree": 1}, "on_each_pair's_order": {"agree": 1, "disagree": 0}}, "PBE0-D3(BJ) against ωB97M-V": {"on_each_member's_sign": {"agree": 1, "disagree": 0, "too_close_to_tell": 1}, "on_each_pair's_order": {"agree": 1, "disagree": 0}, "mean_difference": -0.5, "mean_absolute_difference_as_percent_of_the_mean_size": 57.1, "mean_absolute_difference_in_changes_between_members_as_percent_of_their_mean_size": 0.0}, "r²SCAN-D4 against ωB97M-V": {"on_each_member's_sign": {"agree": 1, "disagree": 1}, "on_each_pair's_order": {"agree": 1, "disagree": 0}, "mean_difference": -0.855, "mean_absolute_difference_as_percent_of_the_mean_size": 97.7, "mean_absolute_difference_in_changes_between_members_as_percent_of_their_mean_size": 25.3}, "LC-ωPBE-D3(BJ) against ωB97M-V": {"on_each_member's_sign": {"agree": 2, "disagree": 0}, "on_each_pair's_order": {"agree": 1, "disagree": 0}, "mean_difference": -0.16, "mean_absolute_difference_as_percent_of_the_mean_size": 18.3, "mean_absolute_difference_in_changes_between_members_as_percent_of_their_mean_size": 28.9}}}]}